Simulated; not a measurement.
{"formula": "Li4Sr3Sb4", "space_group": "Immm", "property": "Seebeck coefficient against doping and temperature", "of": {"carriers": "holes"}, "method": {"name": "Boltzmann equation at a constant relaxation time, on r²SCAN's bands with spin–orbit coupling and without rVV10", "program": "The DFT code and BoltzTraP2 26.3.1", "known_error": "In our tests on six undoped semimetals at 300 K, it had the wrong sign in four, and missed the measured coefficients by 9 to 177 μV/K. In later tests with the DFT code on ScAs and WSi₂, whose bands overlap by over 1 eV, it had the right signs, and missed their small coefficients by up to 7 μV/K. Our only test on a doped crystal whose bands overlap by over 0.1 eV in r²SCAN was Cu₃SbSe₄, which is really a semiconductor, and there it missed measured coefficients by up to 340 μV/K."}, "notes": ["BoltzTraP2 interpolated the bands from 536 k-points that symmetry leaves distinct, and misses further points near the edges by about 1 meV.", "Each mass is that of one parabolic band with as many holes and the same conductivity or Seebeck coefficient. Those are of the holes alone, and count the undoped crystal's own among them.", "The values without an axis are for grains of all orientations side by side.", "While one sign of carrier conducts, the coefficient depends on how the relaxation time changes with energy, and not on its length. The second set of values has scattering in proportion to the density of states, which in doped crystals missed measurements by more, nearly always falling short, and sometimes had the wrong sign. Among undoped semimetals it had the measured sign in CoSi, NbP, NbAs, TaAs and ScAs, but on r²SCAN's bands not in Fe₂VAl.", "Doping only moves the Fermi level in the static crystal's bands, which is crude at 10²¹ per cm³. Phonon drag and polarons are left out, and whether the crystal can be so doped or so heated isn't calculated."], "caution": "Some of these results are doubtful; see the notes after them.", "structure": {"cell": {"a": 4.808, "b": 7.471, "c": 15.8}, "sites": [["Li", "8l", 0, 0.3065, 0.3241], ["Sr", "2a", 0, 0, 0], ["Sr", "4j", 0.5, 0, 0.3694], ["Sb", "4h", 0, 0.1904, 0.5], ["Sb", "4i", 0, 0, 0.2134]], "relaxed_in": "r²SCAN+rVV10", "starting_structure": "a measured one from the Crystallography Open Database"}, "values": {"net_doping_per_cm3": [1e+18, 1e+19, 1e+20, 1e+21], "seebeck_coefficient_microvolt_per_K": {"300 K": [-3, -3, 0, 23], "600 K": [-6, -6, 1, 35], "900 K": [-10, -9, -2, 38]}, "seebeck_coefficient_with_scattering_by_density_of_states_microvolt_per_K": {"300 K": [-33, -33, -27, 17], "600 K": [-55, -54, -47, 14], "900 K": [-66, -66, -62, -6]}, "seebeck_coefficient_by_axis_microvolt_per_K": {"a": {"300 K": [34, 34, 36, 31], "600 K": [63, 63, 67, 57], "900 K": [80, 80, 85, 76]}, "b": {"300 K": [-25, -25, -25, 9], "600 K": [-44, -44, -41, -3], "900 K": [-58, -58, -56, -23]}, "c": {"300 K": [67, 66, 57, 30], "600 K": [112, 111, 102, 59], "900 K": [141, 140, 132, 83]}}, "conductivity_over_relaxation_time_1e18_per_ohm_m_s": {"300 K": [28, 28, 28, 41], "600 K": [30, 30, 30, 41], "900 K": [34, 34, 33, 41]}, "conductivity_over_relaxation_time_by_axis_1e18_per_ohm_m_s": {"a": {"300 K": [22, 22, 25, 61], "600 K": [24, 24, 27, 60], "900 K": [27, 27, 29, 59]}, "b": {"300 K": [57, 56, 53, 46], "600 K": [61, 61, 57, 46], "900 K": [68, 68, 64, 48]}, "c": {"300 K": [5.4, 5.5, 6.5, 16], "600 K": [5.4, 5.5, 6.4, 16], "900 K": [5.8, 5.9, 6.7, 16]}}, "undoped_seebeck_coefficient_microvolt_per_K": {"300 K": -3, "600 K": -6, "900 K": -10}, "undoped_seebeck_coefficient_with_scattering_by_density_of_states_microvolt_per_K": {"300 K": -33, "600 K": -55, "900 K": -66}, "undoped_seebeck_coefficient_by_axis_microvolt_per_K": {"a": {"300 K": 34, "600 K": 63, "900 K": 80}, "b": {"300 K": -25, "600 K": -44, "900 K": -58}, "c": {"300 K": 67, "600 K": 112, "900 K": 141}}, "undoped_conductivity_over_relaxation_time_1e18_per_ohm_m_s": {"300 K": 28, "600 K": 30, "900 K": 34}, "undoped_conductivity_over_relaxation_time_by_axis_1e18_per_ohm_m_s": {"a": {"300 K": 22, "600 K": 24, "900 K": 27}, "b": {"300 K": 57, "600 K": 62, "900 K": 68}, "c": {"300 K": 5.4, "600 K": 5.4, "900 K": 5.8}}, "undoped_carriers_of_each_sign_per_cm3": {"300 K": 2e+20, "600 K": 2.3e+20, "900 K": 2.9e+20}, "fermi_level_below_the_valence_band_top_eV": {"300 K": [0.2, 0.2, 0.22, 0.39], "600 K": [0.19, 0.19, 0.21, 0.38], "900 K": [0.18, 0.18, 0.2, 0.38]}, "conductivity_mass_in_electron_masses": {"300 K": [0.4, 0.4, 0.42, 0.69], "600 K": [0.47, 0.47, 0.49, 0.73], "900 K": [0.55, 0.55, 0.57, 0.79]}, "seebeck_mass_in_electron_masses": {"300 K": [0.77, 0.77, 0.79, 0.8], "600 K": [0.79, 0.79, 0.8, 0.79], "900 K": [0.8, 0.8, 0.81, 0.78]}, "highest_power_factor_over_relaxation_time_1e10_W_per_m_K2_s": {"300 K": 2.4, "600 K": 4.9, "900 K": 5.9}, "doping_at_that_power_factor_per_cm3": {"300 K": 8e+20, "600 K": 1e+21, "900 K": 1e+21}, "seebeck_coefficient_at_that_power_factor_microvolt_per_K": {"300 K": 26, "600 K": 35, "900 K": 38}, "overlap_of_these_bands_eV": 0.3}, "ground_state": {"method": "r²SCAN+rVV10", "program": "dft", "energy_above_hull_meV_per_atom": 0, "magnetic_order": "none"}, "notes_on_the_results": {"notes": ["The undoped crystal's own electrons and holes change the coefficient by 10 μV/K or more up to 10²⁰ per cm³ at 300 K, up to 10²¹ at 600 K and up to 10²¹ at 900 K, and the second set's often at heavier doping and lower temperature too. Those values, of which some even have their sign reversed, hang on the overlap, and on giving electrons and holes the same relaxation time. r²SCAN can close a real gap. HSE06 gives these bands no gap.", "The bands have an overlap of 0.30 eV, against an overlap of 0.31 eV without spin–orbit coupling. A narrow gap or an overlap can change much with the method, and these results with it.", "Within 0.3 eV of their top, the valence bands have maxima at the zone-boundary point k = (0, 0, 1) (one valley) and at a point near k = (0, 0.33, 0) (2 valleys, 0.12 eV lower). Here k is in the reciprocal axes of the conventional cell. Valleys with a barrier of under 15 meV between them count as one.", "If the real crystal has a gap, even HSE06 may leave it too narrow or closed, since the structure was relaxed without one, which can move the bonds that set it.", "The undoped values hang on the overlap, and the coefficient above all on the assumption that electrons and holes have the same relaxation time.", "The highest power factor is sought among the dopings of 10¹⁷ to 10²¹ per cm³ that give the coefficient the carriers' own sign, and leave the Fermi level within 0.5 eV of the overlap. At 600 and 900 K it is still rising at one of those limits. At 300, 600 and 900 K its coefficient is under 100 μV/K in size, so the carriers' own conduction of heat would leave a poor thermoelectric."]}, "run_times": {"this_property": ["r²SCAN single point, 3 runs (11 atoms): from 8 s (45 k-points) to 25 s (320 k-points) on 4 vCPUs (AMD EPYC), summing to 47 s.", "r²SCAN single point with band energies, 2 runs (11 atoms, 160 k-points): 13 s (bands at 175 k-points) and 21 s (bands at 480 k-points) on 16 vCPUs (AMD EPYC).", "r²SCAN single point with band energies (11 atoms, 160 k-points, bands at 14 k-points): 16 s on 4 vCPUs (AMD EPYC).", "r²SCAN+SOC single point with band energies, 4 runs (11 atoms, 192 k-points): from 20 s (bands at 30 k-points) to 63 s (bands at 254 k-points) on 16 vCPUs (AMD EPYC), summing to 2.9 min.", "BoltzTraP2, band interpolation and Boltzmann transport (11 atoms, 7 bands, 536 irreducible k-points): 14 s on 4 vCPUs (AMD EPYC).", "BoltzTraP2, band interpolation and search for valleys (11 atoms, 7 bands, 536 irreducible k-points): 10 s on 4 vCPUs (AMD EPYC).", "Together these used 62 vCPU-minutes."]}}